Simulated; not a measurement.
{"formula": "Ta2FeCo9", "space_group": "P4/mmm", "property": "magnetic ground state among collinear orders", "method": {"name": "r²SCAN", "program": "dft", "known_error": "On metals of V to Ni other than oxides and halides in our tests, it told rightly whether a magnet has a net moment or is an antiferromagnet in 82 of 96, made strong magnets' net moments 14% too large on average, and gave moments to 13 of 22 that have no magnetic order. Its competing phases and elements may have used any of our builds. Put on one zero, their energies agreed within 0.13 meV per atom in nine of ten, but about one magnetic run in fifty ended in another state."}, "notes": ["The moments are spins alone, and a site's is that within a sphere whose radius is about 0.4 of its atom's shortest bond.", "A label such as Co1 counts that element's sites, in the structure's order.", "The values with spin–orbit coupling rest on a further run, with no atom moved and the spins started along c. All the others leave it out.", "Moments that are too large can reverse the polarisation's sign, as they do in iron.", "r²SCAN puts the magnetic metals Cr, Fe and Co too low in energy beside many of their compounds, so one that has been made can seem unstable, most of all where that element is among its competing phases.", "In our tests r²SCAN made most magnetic metals' net moments too large, a few by over half. A weak moment can be several times too large, and even a large one may not be real."], "caution": "Some of these results are doubtful; see the notes after them.", "values": {"magnetic_order": "ferromagnetic", "kind_of_order_is_decided_in_this_method": true, "net_moment_μB_per_formula_unit": 12.36, "magnetisation_T": 1.03, "site_moments_μB": {"Ta": -0.27, "Fe": 3.01, "Co1": 1.78, "Co2": 0.55, "Co3": 0.82, "Co4": 1.67}, "spin_polarisation_at_fermi_level_percent": -76, "with_spin_orbit": {"sizes_of_spin_moments_μB": {"Ta": 0.26, "Fe": 3.01, "Co": {"from": 0.55, "to": 1.79}}, "net_spin_moment_μB_per_formula_unit": 12.42}, "without_it_on_the_same_k_points": {"sizes_of_spin_moments_μB": {"Ta": 0.27, "Fe": 3.01, "Co": {"from": 0.55, "to": 1.79}}, "net_spin_moment_μB_per_formula_unit": 12.4}, "list_of_orders": [{"order": "parallel spins", "energy_meV_per_magnetic_atom": 0}, {"order": "spins opposed in none of the Co4–Fe pairs at 2.48 Å, none of the Co1–Co4 pairs at 2.48 Å, none of the Co4–Co4 pairs at 3.42 Å and all at 7.44 Å", "energy_meV_per_magnetic_atom": 5.6}, {"order": "spins opposed in none of the Co4–Fe pairs at 2.48 Å, all of the Co1–Co4 pairs at 2.48 Å, none of the Co4–Co4 pairs at 3.42 Å and none at 7.44 Å", "energy_meV_per_magnetic_atom": 66}, {"order": "spins opposed in all of the Co4–Fe pairs at 2.48 Å, none of the Co1–Co4 pairs at 2.48 Å, none of the Co4–Co4 pairs at 3.42 Å and none at 7.44 Å (1.0 to 1.5 μB on Co)", "energy_meV_per_magnetic_atom": 156}]}, "structure": {"cell": {"a": 3.59, "c": 10.859}, "sites": [["Ta", "2g", 0, 0, 0.3349], ["Fe", "1a", 0, 0, 0], ["Co", "1c", 0.5, 0.5, 0], ["Co", "2e", 0, 0.5, 0.5], ["Co", "2h", 0.5, 0.5, 0.3317], ["Co", "4i", 0, 0.5, 0.1574]], "relaxed_in": "r²SCAN", "starting_structure": "a calculated one from the Alexandria database"}, "ground_state": {"method": "r²SCAN", "program": "dft", "energy_above_hull_meV_per_atom": 64}, "notes_on_the_results": {"notes": ["By their coarse meshes of k-points, the list's energies can be several meV off.", "The polarisation is averaged over about 0.1 eV, and is negative since it favours the minority spin.", "The opposed moments on Ta are too small to count in the order's name, and over 0.5 μB they would make it ferrimagnetic.", "This is the lowest state found from 27 collinear starts. The list's distances and energies, per Fe or Co atom, are from rougher runs with fewer k-points, on the structure relaxed from parallel spins. With the two compared states relaxed and with the full k-points, the best other state lies 6.0 meV per Fe or Co atom higher. The list leaves out further states, from +72 up."]}}